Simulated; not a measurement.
{"formula": "Na2CeScSe4", "space_group": "P2/m", "property": "relaxed structure and formation energy", "method": {"name": "r²SCAN+rVV10", "program": "dft"}, "notes": ["A learned potential took the relaxation's first steps, and DFT finished it. No distortion of lower symmetry was looked for, except any that an order of spins or orbitals brings, so the crystal may be unstable against one.", "The hull is built from a list of measured and predicted phases of these elements, in the same method. Most of those were relaxed by a learned potential and then loosely by DFT, which in a few left the potential's cell as it was.", "In our tests the cohesive energies of 22 transition metals missed by 0.4 eV per atom on average, and a compound carries its elements' errors in proportion.", "A label such as Na1 counts that element's sites, in the structure's order.", "The formation energy is relative to bcc Na, fcc Ce, hcp Sc (ferromagnetic in r²SCAN+rVV10, unlike the real metal; the moments lower that metal by about 40 meV per Sc atom) and trigonal Se.", "Our list of phases has no other structure of this formula, so none was compared.", "r²SCAN leaves the 4f electron of trivalent Ce at the Fermi level, which can make an insulator a metal. A partly filled 4f shell has several states in r²SCAN, and a calculation can end in one that is up to 0.1 eV per atom above the lowest.", "Beside the open 4f shell of trivalent Ce, Eu or Yb, the gap in r²SCAN+rVV10 usually opens at the 4f levels, and was 4 to 8 times too narrow in our tests on five oxides.", "r²SCAN+rVV10 can choose the wrong magnetic order, or give one to a crystal that really has none.", "The moment on Ce is the spin alone, without the orbital moment, which opposes the spin and is usually larger."], "caution": "Some of these results are doubtful; see the notes after them.", "values": {"formation_energy_eV_per_atom": -1.867, "energy_above_hull_meV_per_atom": 31, "cohesive_energy_eV_per_atom": 4.57, "band_gap_eV": 0.41, "gap_is_direct": true, "least_direct_gap_eV": 0.41, "density_g_per_cm3": 4.53, "volume_Å3_per_atom": 25.08, "magnetic_order": "ferromagnetic", "kind_of_order_is_decided_in_this_method": false, "net_moment_μB_per_formula_unit": 1.0, "dimensions_of_bonding": 3, "is_polar": false, "nearest_neighbours_Å": {"Sc–Se": 2.75, "Ce–Se": 2.93, "Na–Se": 2.93}, "neighbours": {"Na1": "6 Se (4 at 3.08 and 2 at 3.11 Å) [NaSe₆ octahedron, angles 84 to 96°]", "Na2": "6 Se at 2.93 Å [NaSe₆ octahedron, angles 83 to 97°]", "Ce": "6 Se (4 at 2.93 and 2 at 2.94 Å) [CeSe₆ octahedron, angles 84 to 96°]", "Sc": "6 Se (2 at 2.75 and 4 at 2.78 Å) [ScSe₆ octahedron, angles 85 to 95°]", "Se1": "1 Sc at 2.75 Å, 2 Ce at 2.93 Å and 3 Na (2 at 2.93 and 1 at 3.11 Å)", "Se2": "2 Sc at 2.78 Å, 3 Na (1 at 2.93 and 2 at 3.08 Å) and 1 Ce at 2.94 Å"}, "lowest_mixture_of_other_formulas": [{"formula": "NaCeSe2", "space_group": "R-3m", "share_of_atoms": 0.5, "formation_energy_eV_per_atom": -1.948, "structure_is_from": "the Materials Project"}, {"formula": "NaScSe2", "space_group": "R-3m", "share_of_atoms": 0.5, "formation_energy_eV_per_atom": -1.847, "structure_is_by_analogy": true}], "energy_above_that_mixture_meV_per_atom": 31}, "structure": {"cell": {"a": 7.131, "b": 4.107, "c": 7.246, "beta": 109.02}, "sites": [["Na", "1a", 0, 0, 0], ["Na", "1e", 0.5, 0.5, 0], ["Ce", "1f", 0, 0.5, 0.5], ["Sc", "1g", 0.5, 0, 0.5], ["Se", "2m", 0.2654, 0, 0.7349], ["Se", "2n", 0.2759, 0.5, 0.2748]], "relaxed_in": "r²SCAN+rVV10", "before_relaxation": {"source": "a calculated one from the Alexandria database", "space_group": "P2/m", "cell": {"a": 7.136, "b": 4.125, "c": 7.366, "beta": 108.79}, "sites": [["Na", "1a", 0, 0, 0], ["Na", "1e", 0.5, 0.5, 0], ["Ce", "1f", 0, 0.5, 0.5], ["Sc", "1g", 0.5, 0, 0.5], ["Se", "2m", 0.2615, 0, 0.7315], ["Se", "2n", 0.2751, 0.5, 0.2779]]}}, "notes_on_the_results": {"notes": ["Another state ties with parallel spins, which are shown by convention.", "The lowest orders that were compared lie within 1 meV per magnetic atom of each other, so in this method the crystal would order only below about 10 K, if at all, unless other pairs of spins couple more strongly.", "Through its 6 Se, Na1 shares edges with 6 Na, 4 Ce and 2 Sc, and corners with 6 Sc. Through its 6 Se, Na2 shares edges with 6 Na, 2 Ce and 4 Sc, and corners with 6 Ce. Through its 6 Se, Ce shares edges with 6 Na, 2 Ce and 4 Sc, and corners with 6 Na. Through its 6 Se, Sc shares edges with 6 Na, 4 Ce and 2 Sc, and corners with 6 Na.", "The magnetic order is undecided, since the lowest states are too close to rank with confidence.", "The gap depends on the order: in r²SCAN+rVV10 and on the same k-points, another state, with opposed spins and no net moment, has a gap that is 0.07 eV wider.", "The band gap is direct, at the zone-boundary point k = (0.5, 0.5, −0.5). Both edges of the gap belong to the majority spin. The valence bands are as high at the zone-boundary point k = (0.5, 0.5, 0), to within 0.01 eV. Here k is in the reciprocal axes of the conventional cell."], "on_the_method": {"known_error": "On compounds with a large volume per atom in our tests, it missed measured formation enthalpies by 0.06 eV per atom and volumes by 1.7% on average. Its competing phases and elements may have used any of our builds. Put on one zero, their energies agreed within 0.13 meV per atom in nine of ten, but about one magnetic run in fifty ended in another state."}}, "run_times": {"relaxation_and_ground_state": ["The learned potential PET-MAD, first guess at the structure, which DFT may not use (8 atoms): 10 s on 4 vCPUs (Intel Xeon).", "r²SCAN+rVV10 single point, 8 runs (8 atoms, spin-polarised): from 30 s (60 k-points, light settings) to 63 s (54 k-points) on 4 vCPUs (Intel Xeon), summing to 5.4 min.", "r²SCAN+rVV10 single point, 11 runs (spin-polarised): from 16 s (16 atoms, 36 k-points, light settings) to 63 s (16 atoms, 105 k-points) on 16 vCPUs (Intel Xeon), summing to 5.2 min.", "r²SCAN+rVV10 relaxation (8 atoms, 96 k-points, spin-polarised, 6 steps): 89 s on 16 vCPUs (Intel Xeon).", "r²SCAN+rVV10 single point (8 atoms, 54 k-points, light settings): 11 s on 4 vCPUs (Intel Xeon).", "r²SCAN+rVV10 single point with band energies, 2 runs (8 atoms, 210 k-points, spin-polarised): 41 s (bands at 193 k-points) and 43 s (bands at 54 k-points) on 16 vCPUs (Intel Xeon).", "Together these used 2.5 vCPU-hours."]}}